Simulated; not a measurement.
{"formula": "LiInVCl6", "space_group": "P-31c", "property": "refractive index and optical absorption", "method": {"name": "r²SCAN+U by independent particles, moved to HSE06's gap, without excitons, local fields, phonons or spin–orbit coupling", "program": "dft", "known_error": "We have no test on magnets, and in our tests on 54 other crystals with direct gaps over 1.2 eV, it missed the refractive index measured below the gap by 3% on average."}, "notes": ["In a magnet one shift for all transitions is crude, and those within an ion's own shell, which colour many such crystals, are missing.", "Spin–orbit coupling, which is left out, may change the gap and this spectrum.", "The onsets share the error of HSE06's gap. In our tests on 44 magnetic insulators of 3d metals, HSE06 missed the measured gap, mostly an edge of absorption, by 0.7 eV on average, and was usually too wide.", "The remaining notes are on the crystal's structure and ground state.", "In our tests on five chlorides and bromides, the gap in r²SCAN with a U was up to 1.5 eV too narrow.", "r²SCAN+U can choose the wrong magnetic order, or give one to a crystal that really has none."], "caution": "Some of these results are doubtful; see the notes after them.", "structure": {"cell": {"a": 6.364, "c": 11.652}, "sites": [["Li", "2b", 0, 0, 0], ["In", "2c", "1/3", "2/3", 0.25], ["V", "2d", "2/3", "1/3", 0.25], ["Cl", "12i", 0.0048, 0.3483, 0.629]], "relaxed_in": "r²SCAN+U (U = 1 eV on V)", "starting_structure": "a calculated one from the Alexandria database"}, "values": {"refractive_index_at_long_wavelengths": 1.85, "electronic_permittivity": 3.41, "refractive_index_at_589_nm": 1.9, "refractive_index_at_589_nm_by_polarisation": {"across c": 1.92, "along c": 1.84}, "birefringence_at_long_wavelengths": 0.057, "birefringence_at_589_nm": 0.083, "abbe_number": 18, "onset_of_direct_absorption_at_1_per_μm_eV": 3.14, "onset_above_band_gap_eV": 0.21, "onset_of_direct_absorption_at_10_per_μm_eV": 3.22, "direct_absorption_at_589_nm_per_μm": 0, "efficiency_of_an_ideal_solar_cell_0.5_μm_thick_by_direct_absorption_percent": 2.1}, "ground_state": {"method": "r²SCAN+U", "program": "dft", "energy_above_hull_meV_per_atom": 12, "magnetic_order": "antiferromagnetic"}, "notes_on_the_results": {"notes": ["Every transition is moved up by 0.72 eV, which makes the least direct gap 2.98 eV, as in HSE06. The band gap in HSE06 is 2.93 eV, and without phonons nothing is absorbed between the two.", "The transition across r²SCAN+U's least direct gap is weak: its Kane energy 2|p|²/m is 0.01 eV, as a mean over polarisations (0.02 across c and 0.00 along c). That is summed over the 2 transitions within about 0.03 eV of the lowest. The first transition at that point whose mean Kane energy is 1 eV or more lies 2.29 eV higher.", "Some polarisation reaches 1 per μm at 3.13 eV, and at 3.25 eV all of them do, a spread of 0.12 eV. By axis, it is first reached at 3.14 eV across c and 3.25 eV along c.", "Up to 10 eV, the mean ε₂, smoothed by 0.1 eV, has peaks of 1.7 at 3.3 eV, 2.4 at 6.6 eV, 4.1 at 8.0 eV and 5.6 at 9.5 eV.", "Sunlight (AM1.5G) offers 2.3 mA/cm² above the band gap of 2.93 eV, of which a film 500 nm thick on a mirror, with no reflection at its front, absorbs 0.9. With only the radiative loss of a perfect absorber with that gap, a film's efficiency would be 2.1%.", "The order of its spins splits polarisations that the given structure makes alike, so the spread of the onsets is unsure, and the birefringence may owe something to that order."]}, "run_times": {"this_property": ["HSE06 single point with band energies (36 atoms, 8 k-points, bands at 6 k-points, spin-polarised): 2.4 min on 32 vCPUs (Intel Xeon).", "r²SCAN+U single point with independent-particle optics (36 atoms, 72 k-points, 314 bands, k·p interpolation between the k-points, spin-polarised): 7.8 min on 16 vCPUs (Intel Xeon).", "r²SCAN+U single point with independent-particle optics (36 atoms, 72 k-points, 1 k-point for the optics, 80 empty bands, spin-polarised): 4.4 min on 16 vCPUs (Intel Xeon).", "Together these used 4.5 vCPU-hours."]}}